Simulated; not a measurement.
{"material": "amorphous Co₅₉Fe₃₀P₁₁", "nominal_atomic_percent": {"Co": 59.0, "Fe": 30.0, "P": 11.0}, "how_its_cells_were_made": "The learned potential PET-OMat-S 1.0 cooled 4 melts of about 100 atoms (starting temperature 1600 to 1800 K) at 17 to 20 K/ps, with its pressure corrected to DFT's, to 45% of their starting temperature, and then to 300 K in a few ps. VASP, in r²SCAN at one k-point, with collinear spin from a ferromagnetic start, then relaxed each glass's atoms and volume at 0 K. So fast a quench leaves more disorder than a real glass has, and the composition may really crystallise or unmix.", "cell": "Number 2 of 4. One cell's values scatter about the glass's.", "atoms_in_the_cell": {"Co": 59, "Fe": 30, "P": 11}, "structure": {"method": "A learned potential's quench, relaxed in r²SCAN by VASP.", "cubic_cell_side_angstrom": 10.399, "positions_angstrom": {"Co": [[1.63, 10.24, 0.44], [9.8, 5.5, 10.39], [4.89, 4.61, 7.64], [7.67, 8.55, 7.69], [0.3, 6.35, 2.4], [2.02, 2.36, 0.81], [0.22, 4.67, 4.08], [4.3, 9.07, 5.43], [0.74, 3.44, 6.29], [3.11, 2.72, 6.96], [5.0, 6.58, 1.49], [1.23, 2.22, 3.42], [5.48, 0.47, 9.6], [5.71, 7.8, 9.62], [3.85, 4.44, 1.0], [10.06, 1.49, 5.62], [6.47, 5.18, 5.54], [4.26, 0.05, 3.34], [6.92, 2.64, 4.39], [8.72, 5.13, 2.18], [5.64, 2.55, 0.72], [2.33, 8.9, 4.11], [3.87, 0.79, 0.95], [9.38, 2.74, 3.61], [5.38, 9.0, 7.55], [8.16, 1.31, 10.06], [1.32, 6.42, 8.5], [1.64, 5.11, 0.33], [8.75, 3.9, 5.91], [0.78, 9.7, 6.07], [2.74, 1.01, 9.1], [6.09, 0.29, 5.46], [2.51, 3.66, 4.72], [9.07, 7.55, 0.97], [6.85, 8.18, 1.58], [0.25, 5.82, 6.13], [10.11, 1.04, 1.75], [3.69, 2.67, 2.63], [8.68, 9.42, 5.63], [7.07, 0.5, 7.77], [6.39, 2.61, 8.9], [2.61, 6.61, 2.12], [3.78, 7.16, 7.94], [8.79, 6.31, 4.56], [9.64, 7.72, 9.0], [8.67, 8.34, 3.4], [7.59, 4.08, 0.13], [2.9, 9.66, 7.16], [0.29, 7.77, 4.54], [2.16, 6.21, 4.39], [4.48, 2.04, 4.92], [1.98, 4.37, 2.53], [6.1, 6.66, 7.55], [2.12, 7.58, 6.33], [0.28, 1.45, 9.68], [8.17, 0.6, 3.69], [7.75, 6.47, 9.31], [3.06, 8.8, 1.64], [9.79, 4.85, 8.08]], "Fe": [[6.64, 6.58, 3.44], [6.63, 7.88, 5.51], [3.37, 6.89, 10.25], [8.43, 6.46, 6.85], [7.89, 2.36, 1.88], [6.08, 4.28, 2.27], [0.57, 8.76, 2.26], [4.18, 5.2, 3.47], [4.43, 6.63, 5.66], [4.45, 7.81, 3.44], [9.38, 10.28, 7.93], [6.42, 0.33, 1.51], [1.38, 3.46, 8.89], [6.09, 2.72, 6.62], [9.85, 9.68, 10.38], [1.17, 9.33, 8.65], [3.58, 9.21, 9.49], [5.55, 5.14, 9.84], [1.09, 7.59, 0.23], [0.08, 10.39, 3.92], [2.51, 5.15, 6.68], [1.16, 1.32, 7.42], [7.51, 9.36, 9.88], [6.44, 9.34, 3.59], [10.4, 3.52, 1.47], [8.93, 2.35, 7.77], [4.52, 0.88, 7.34], [2.43, 0.91, 5.18], [7.38, 4.51, 7.93], [4.06, 2.85, 9.35]], "P": [[2.15, 0.37, 2.59], [7.86, 4.45, 3.95], [10.27, 7.93, 6.93], [8.43, 9.84, 1.77], [5.05, 9.11, 0.96], [5.67, 1.76, 2.94], [7.96, 1.43, 5.89], [4.49, 4.14, 5.57], [7.14, 6.11, 1.01], [3.15, 5.01, 8.96], [9.45, 3.31, 9.71]]}}, "density": {"method": "The volume that VASP's r²SCAN gave after the learned potential's quench.", "known_error": "Against 31 measured amorphous metals it was 3% high on average, and its root-mean-square error in a change was 9%.", "g_per_cm3": 8.11}}